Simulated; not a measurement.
{"formula": "Ba4SrHf5O15", "space_group": "R-3m", "property": "electronic permittivity and Born charges", "method": {"name": "HSE06 perturbation theory, with the ions held, on the structure from r²SCAN", "program": "dft", "known_error": "In our tests of HSE06 on 19 crystals without moments, the electronic permittivity was typically 2% from the measured one, and at worst 35% too low."}, "notes": ["The indices and the reflectance, at normal incidence, hold well below the gap and above the vibrations, and the polarisability is by Clausius and Mossotti's relation. A single permittivity is a mean over directions, and the single index and the reflectance follow from the mean electronic permittivity. The principal indices are listed lowest first, and the birefringence is their spread.", "Tensors have x along a and y in the plane of a and b, and a Born tensor is that of the atom at its site's listed position, with a row for each direction of the field. An element's sites are numbered in the structure's order.", "The values leave out spin–orbit coupling.", "The remaining notes are on the crystal's structure and ground state.", "The gap in r²SCAN is typically 20 to 30% too narrow, by our tests."], "caution": "Some of these results are doubtful; see the notes after them.", "values": {"electronic_permittivity": 4.06, "refractive_index": 2.02, "principal_refractive_indices": [2.012, 2.017, 2.017], "birefringence": 0.005, "reflectance_below_the_gap": 0.113, "electronic_polarisability_Å3_per_formula_unit": 43.6, "electronic_permittivity_tensor": [[4.07, 0, 0], [0, 4.07, 0], [0, 0, 4.05]], "born_charges_e": [{"site": "Ba1", "mean": 2.72, "tensor": [[2.74, 0, 0], [0, 2.74, 0], [0, 0, 2.67]]}, {"site": "Ba2", "mean": 2.73, "tensor": [[2.72, 0, 0], [0, 2.72, 0], [0, 0, 2.74]]}, {"site": "Sr", "mean": 2.6, "tensor": [[2.57, 0, 0], [0, 2.57, 0], [0, 0, 2.66]]}, {"site": "Hf1", "mean": 5.61, "tensor": [[5.63, 0, 0], [0, 5.63, 0], [0, 0, 5.57]]}, {"site": "Hf2", "mean": 5.63, "tensor": [[5.64, 0, 0], [0, 5.64, 0], [0, 0, 5.59]]}, {"site": "Hf3", "mean": 5.65, "tensor": [[5.63, 0, 0], [0, 5.63, 0], [0, 0, 5.7]]}, {"site": "O1", "mean": -2.77, "tensor": [[-1.79, 0, 0], [0, -3.66, -1.14], [0, -1.17, -2.86]]}, {"site": "O2", "mean": -2.78, "tensor": [[-3.19, 0.69, -1.03], [0.69, -2.4, 0.6], [-1.04, 0.6, -2.74]]}, {"site": "O3", "mean": -2.78, "tensor": [[-3.18, 0.68, -0.99], [0.68, -2.39, 0.57], [-0.97, 0.56, -2.77]]}]}, "structure": {"cell": {"a": 5.892, "c": 36.061}, "sites": [["Ba", "6c", 0, 0, 0.1999], ["Ba", "6c", 0, 0, 0.3996], ["Sr", "3a", 0, 0, 0], ["Hf", "3b", 0, 0, 0.5], ["Hf", "6c", 0, 0, 0.0995], ["Hf", "6c", 0, 0, 0.3003], ["O", "9e", 0.5, 0, 0], ["O", "18h", 0.1654, 0.8346, 0.9341], ["O", "18h", 0.1666, 0.8334, 0.1332]], "relaxed_in": "r²SCAN", "starting_structure": "a calculated one from the Materials Project"}, "ground_state": {"method": "r²SCAN", "program": "dft", "energy_above_hull_meV_per_atom": 9, "magnetic_order": "none"}, "notes_on_the_results": {"notes": ["The structure's stability wasn't tested in HSE06. In r²SCAN a vibration at Γ is imaginary, at 84i cm⁻¹."]}, "run_times": {"this_property": ["HSE06 single point (25 atoms, 16 k-points): 21 s on 16 vCPUs (AMD EPYC).", "HSE06 DFPT permittivity and Born charges with their ground state (25 atoms, 16 k-points): 6.8 min on 32 vCPUs (Intel Xeon).", "Together these used 3.7 vCPU-hours."]}}